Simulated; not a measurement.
{"formula": "Ba5Sb4", "space_group": "Cmce", "property": "point defect", "of": {"defect": "Sb vacancy", "site": ["Sb", "8f", 0, 0.1129, 0.6127]}, "method": {"name": "DD-RSH-CAM supercell at one k-point, with the atoms held where r²SCAN+rVV10 left them after a search in PBEsol, and corrected for its size", "program": "VASP 6.6.1, with our DFT code for the band gap and the permittivities, and pydefect 0.10.1 for the correction"}, "caution": "Some of these results are doubtful; see the notes after them.", "values": {"host_band_gap_eV": 0.79, "stable_charges": [1, 0], "further_charges_may_be_stable": true, "transition_levels": [{"charges": "+1/0", "above_valence_band_eV": null, "below_conduction_band_eV": null}]}, "structure": {"cell": {"a": 17.788, "b": 9.055, "c": 9.102}, "sites": [["Ba", "4a", 0, 0, 0], ["Ba", "16g", 0.1462, 0.1697, 0.3342], ["Sb", "8d", 0.1987, 0, 0], ["Sb", "8f", 0, 0.1129, 0.6127]], "relaxed_in": "r²SCAN+rVV10", "starting_structure": "a measured one from the Crystallography Open Database"}, "ground_state": {"method": "r²SCAN+rVV10", "program": "our DFT code", "energy_above_hull_meV_per_atom": 0, "magnetic_order": "none"}, "notes_on_the_results": {"notes": ["Charges from +3 to −1 were calculated, in a supercell of 54 atoms whose images lie 12.8 Å apart. There, at one mean-value k-point, away from Γ, VASP relaxed eight defect structures with PBEsol, and then, with r²SCAN+rVV10, the best at each charge that the defect held. A relaxation stops, often at its first step in the second functional, once it is predicted to gain under 4 meV more in the first or 8 meV in the second, and that gain is counted. One that runs out of steps may have up to 50 meV left. The size correction (after Kumagai and Oba) uses a static permittivity of 18 to 20 by axis. Of two sites it is on the one that is lowest at a charge of +1, by 0.49 eV in PBEsol. Its other charges were started only there, and on another site its levels may differ.", "VASP then ran DD-RSH-CAM on three of the defect's structures and on the perfect cell, with the atoms held. Those are the states that were stable in r²SCAN or might become so, and the hybrid hasn't tested any other charge. The valence-band top is the perfect cell's highest level, moved by r²SCAN's step from its k-point to the true top, and the gap of 0.8 eV is DD-RSH-CAM's by our DFT code. These values leave out spin–orbit coupling, which narrows the ground state's gap by 0.02 eV. DD-RSH-CAM's share of exact exchange falls from 100% at short range to 10% at long range, which is the inverse of the crystal's electronic permittivity, and is half way between at 0.4 Å.", "As the Fermi level rises through the gap, the defect's charge seems to go from +1 to 0. (+1/0) isn't settled: at a charge of 0, not every starting structure settled in the search for a distortion that traps its electron. It isn't known whether the defect can turn negative.", "Counting from the valence-band top, the study from r²SCAN+rVV10's energies, in HSE06's gap of 0.7 eV, has (+1/0) at 0.35 eV. That puts (+1/0) 0.38 eV below HSE06's conduction-band bottom.", "At a charge of +1, its nearest Sb (at first 2.90 Å away) moves about 0.3 Å inwards.", "These further numbers aren't settled. A state at a charge of 0 isn't counted, since a carrier is bound less than in r²SCAN with its self-interaction taken out. If it is counted, then by DD-RSH-CAM's own states, at +1 and 0, (+1/0) lies 0.25 eV below the conduction-band bottom.", "The study in r²SCAN has these doubts, which the hybrid hasn't tested. A separate search, for the crystal's doping limits, found this defect lower, with a formation energy at the valence-band top of 1.59 eV at a charge of −2 and 2.24 eV at −3, though perhaps on another site. So a stable charge or a level may be missing or wrong here.", "The remaining notes are on the crystal's structure and ground state.", "In r²SCAN+rVV10, a gap as narrow as this crystal's is often half the real one, or less."], "on_the_method": {"known_error": "This sort of defect wasn't checked systematically, but donors' levels deeper than 0.1 eV were 0.4 eV from measured ones on average, and anion vacancies' 0.2 eV."}}, "run_times": {"this_property": ["Our DFT code, r²SCAN DFPT permittivity and Born charges with their ground state (18 atoms, 36 k-points, further k-points of its own for the field's response): 14 min on 4 vCPUs (Intel Xeon).", "Our DFT code, RPA@r²SCAN dielectric matrix at one q-point with its ground state (18 atoms, 1 k-point, 3,058 empty bands, 100 eV screening cutoff): 2.1 min on 16 vCPUs (AMD EPYC).", "Our DFT code, DD-RSH-CAM single point (18 atoms, 3×3×3 k-mesh): 4.0 min on 32 vCPUs (AMD EPYC).", "Our DFT code, DD-RSH-CAM's screened stand-in single point with band energies (18 atoms, 3×3×3 k-mesh, bands at 6 k-points): 7.5 min on 32 vCPUs (AMD EPYC).", "Our DFT code, r²SCAN single point, 2 runs (18 atoms): 23 s (3×3×3 k-mesh) and 34 s (72 k-points) on 4 vCPUs (Intel Xeon).", "Our DFT code, r²SCAN single point with band energies, 2 runs (18 atoms, 36 k-points): 17 s (bands at 52 k-points) and 17 s (bands at 46 k-points) on 16 vCPUs (AMD EPYC).", "Our DFT code, r²SCAN single point with band energies, 2 runs (18 atoms, 36 k-points): 26 s (bands at 7 k-points) and 2.1 min (bands at 33 k-points) on 4 vCPUs (Intel Xeon).", "Our DFT code, HSE06 single point with band energies (18 atoms, 3×3×3 k-mesh, bands at 5 k-points): 6.2 min on 32 vCPUs (AMD EPYC).", "Our DFT code, r²SCAN single point with band energies (18 atoms, 36 k-points, bands at 4 k-points): 33 s on 4 vCPUs (AMD EPYC).", "Our DFT code, r²SCAN DFPT Γ-point phonons, permittivity and Born charges with their ground state (18 atoms, 36 k-points, further k-points of its own for the field's response): 2.6 min on 16 vCPUs (AMD EPYC).", "pydefect, finite-size charge corrections, 14 runs: 2 to 3 s each on 4 vCPUs, summing to 34 s.", "Its runs, timed or not, include those on the perfect crystal, and the semilocal search for the defect's structures."]}}